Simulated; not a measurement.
{"formula": "In3PS3", "space_group": "Pmn2_1", "property": "Bader charges", "method": {"name": "r²SCAN+rVV10, with Bader's analysis of the density", "program": "our DFT code", "known_error": "In our tests on over 100 crystals, our DFT code's and VASP's mean charges of an element differed by 0.01 e in the median, and by about 0.3 e at most, in perchlorates, where our DFT code's match a calculation with all the electrons."}, "notes": ["Sites are numbered by element in the order of the structure's list, and are given only where an element's atoms differ by 0.05 e or more.", "A Bader charge is not an oxidation state: in a salt it's usually smaller, and in an alloy it also counts how the atoms share the space.", "Our own script averages the atoms' charges, and gives any maximum of the density on a bond between two like atoms of a non-metal or metalloid to those atoms.", "The remaining notes are on the crystal's structure and ground state.", "The gap in r²SCAN+rVV10 is typically 20 to 30% too narrow, by our tests."], "values": {"mean_charges_e": {"In": 1.2, "P": -0.97, "S": -0.88}, "charges_of_unlike_sites_e": {"In1": 1.05, "In2": 1.32, "In3": 1.24, "S1": -0.9, "S2": -0.9, "S3": -0.85}, "mean_basin_volumes_Å3": {"In": 19.8, "P": 28.7, "S": 31.9}}, "structure": {"cell": {"a": 4.019, "b": 16.034, "c": 5.698}, "sites": [["In", "2a", 0, 0.066, 0], ["In", "2a", 0, 0.5662, 0.013], ["In", "2a", 0, 0.7998, 0.0094], ["P", "2a", 0, 0.9324, 0.764], ["S", "2a", 0, 0.2002, 0.7792], ["S", "2a", 0, 0.4331, 0.7818], ["S", "2a", 0, 0.6824, 0.7483]], "relaxed_in": "r²SCAN+rVV10", "starting_structure": "a calculated one, made by putting other elements into a structure from the Materials Project or the Crystallography Open Database and relaxing it with the learned potential PET-OMat"}, "ground_state": {"method": "r²SCAN+rVV10", "program": "our DFT code", "energy_above_hull_meV_per_atom": 59, "magnetic_order": "none"}, "run_times": {"this_property": ["Our DFT code, r²SCAN+rVV10 single point with Bader charges (14 atoms, 112 k-points): 39 s on 4 vCPUs (AMD EPYC)."]}}